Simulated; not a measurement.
{"material": "amorphous SiO₂/largely crystalline HfO₂ with an oxide layer of 75% Pr and 25% Ba", "family": "dipole layers between amorphous silica and largely crystalline hafnia", "design": {"dopant": "Ba", "codopant": "Pr", "share": 75}, "added_cations_1e14_per_cm2": {"Ba": 1.81, "Pr": 5.44}, "method": "Learned potentials made this structure. NEP89 quenched the two films, and PET-MAD relaxed them, and then, with every mass set to 25 u, melted the middle of the stack at 5000 K, held it at 3200 K for 4.5 ps, cooled it to 1400 K in 9 ps and then to 100 K, and relaxed it. r²SCAN in our DFT code at 500 eV (PAW, Γ point, dipole correction) then relaxed it for up to 12 steps, towards 0.12 eV/Å. Atoms tagged 0 stayed where the potentials put them, and those tagged 2 moved as one body. The undoped stacks' and crystalline oxides' values were calculated beforehand in our DFT code, with the same PAW files. A threshold shift is the vacuum step of a blank, which is the same stack with a layer of HfO₂, less this stack's. The learned potential is poor for open 4f shells, so it melted La in place of Pr, and only the DFT relaxation tells the two apart. There Pr is trivalent, with its 4f electrons held in the core, so their levels are left out of the gap.", "check_against_measurements": {"summary": "This method missed its check against measured shifts twice. At first, against the stack with no layer, only three of La, Al, Y, Mg and Sc had the right sign, where four were asked. The blank was brought in after that, and Ti, Ta, Sr and three lanthanides were tried, the last with Y standing in for them in the melt. Differences between layers were then 0.32 V off (root mean square), where 0.25 was allowed and predicting no change gives 0.44. Against the blank, ten of the 11 shifts were too negative, and two of the three measured as positive weren't reproduced. The most negative shift was about twice the largest reported for it, and for the four new elements with negative measured shifts, differences were no better than predicting none. So the check supports a large change's direction, and not its size. Most measured doses are unknown, and two values are inferred from abstracts. The other elements, and the gap, thickness and energy, are unchecked.", "properties": {"threshold shift": {"bar": "missed, with differences between layers 0.32 V off, where 0.25 was allowed and predicting no change gives 0.44, and two of three measured positive shifts not reproduced", "least_change_taken_as_resolved": "0.75 V"}}}, "limits": "There is no silicon channel, gate metal or fixed charge, and the layer was put at the interface by hand. The potentials have no explicit long-range electrostatics. PET-MAD's energies favour large dipoles more than r²SCAN's do, so it probably exaggerates differences between layers. The slab's free faces can set its gap. The melt's height is fixed by an assumed volume for each oxide, which the added thickness mostly repeats.", "caution": "Some of these results are doubtful; see the notes after them.", "zero_of_the_shifts": "The blank only adds HfO₂ to HfO₂, which should shift nothing, yet its vacuum step lies 0.26 ± 0.05 V from that of the stack with no layer, for an unknown cause. So the zero of these shifts is unsure by about that much, and those from the blank were mostly more negative than the measured ones.", "cells": 128, "threshold_shift_V": {"mean": -0.905, "standard_error": 0.081}, "added_thickness_angstrom": {"mean": 2.874, "standard_error": 0.025}, "slab_gap_r2SCAN_plus_HSE06_opening_eV": {"mean": 4.862, "standard_error": 0.05}, "energy_per_cation_from_crystalline_oxide_eV": {"mean": -0.746, "standard_error": 0.032}, "single_cells_shifts_V": [-0.04, -0.7, -0.36, -2.08, -1.65, -0.9, -0.19, -1.24, -1.14, -3.81, -0.82, -0.76, -2.3, -1.84, -0.61, 0.62, -3.69, -1.42, 0.41, 0.52, -0.37, 0.27, 0.34, -0.24, -0.96, -0.37, -1.26, -1.0, -0.6, -0.03, -0.16, -2.06, -0.55, 0.1, -0.15, -1.87, -2.41, -0.08, -1.25, -0.75, 0.51, -0.18, 0.13, -0.02, -1.12, 0.16, -0.08, 0.87, -0.97, -0.49, -0.51, -2.34, 0.03, -0.25, -0.88, -0.52, -2.99, -1.4, -0.4, -1.46, -0.09, -2.59, -0.84, -1.79, -1.95, -1.99, -0.06, -1.22, -0.57, 0.48, -0.32, 0.02, -0.34, -0.92, -0.51, -2.9, -0.99, -0.93, -2.61, -1.2, -2.23, -0.67, -2.36, -1.34, 0.58, -2.03, -0.19, -0.95, -1.18, -2.66, -0.62, -0.17, 0.23, 0.24, -1.47, -0.66, -1.21, -0.61, -0.44, -1.3, -0.98, 0.51, -0.04, -0.82, -0.16, -2.7, -0.95, -0.78, -1.6, -1.38, -1.97, -1.71, -1.31, -1.25, -0.51, -0.97, -1.64, -0.01, -0.66, -1.33, -1.24, 0.31, -0.69, -1.26, -0.61, -1.74, -1.02, -1.71], "report": "Means over 128 cells, each ± its standard error. Learned potentials melted, quenched and relaxed them, and r²SCAN relaxed their middles further.\nThreshold shift from the blank: −0.91 ± 0.08 V. Single cells scatter by 0.92 V, with quartiles of −1.39, −0.82 and −0.18 V.\nThat is a dipole of −0.33 ± 0.03 D for each added cation, counted positive where the hafnia's side is positive.\nFrom the stack with no layer, the shift would be −0.64 ± 0.08 V. The check against measurements didn't settle which zero is better.\nFormal ionic charges on the same atoms, with no electronic screening, would give −1.14 ± 0.32 V from the blank.\nIn 4 of the cells, HSE06 at fixed atoms moves the shift by −0.02 ± 0.02 V. That isn't included.\nNo measured shift was compared for Ba.\nNo measured shift was compared for Pr.\nBa: effective coordination number 5.5, with Ba–O bonds of 2.72 Å. Of its oxygens, 63% also bind Si and 40% Hf. Its depths have a standard deviation of 2.1 Å.\nPr: effective coordination number 5.5, with Pr–O bonds of 2.41 Å. Of its oxygens, 47% also bind Si and 57% Hf. Its depths have a standard deviation of 2.1 Å.\nAgainst the stack with no layer, Si–O–Si bridges change by −2.5 ± 0.2 a cell, and oxygens on just one Si by +5.0 ± 0.4. Against the blank, whose HfO₂ itself opens about two bridges, they change by −0.4 ± 0.2 and +0.9 ± 0.3.\nThickness added to the stack with no layer: +2.87 ± 0.03 Å. The melt was held 3.00 Å taller, by an assumed 41.3 Å³ for each added cation with its oxygen, so this thickness mostly repeats an input.\nGap of the whole slab: 4.86 ± 0.05 eV, against 5.09 in the blank. It is r²SCAN's mean of 3.83 eV, plus the 1.04 eV that HSE06 adds in 4 of the cells.\nIn r²SCAN the highest filled state lies 95% on O, with 25% in the two unmelted outer layers. In r²SCAN the lowest empty state lies 52% on O, 26% on Hf, 10% on Pr, 9% on Si, with 49% in the two unmelted outer layers. A state's shares are as our DFT code divides it among the atoms, and another division would give other shares.\nEnergy to take in a cation from BaO (space group 225, relaxed in r²SCAN in VASP) and Pr₂O₃ (space group 206, relaxed in r²SCAN in VASP): −0.75 ± 0.03 eV. It includes what the fast quench leaves in the glass.\nThe learned potential is poor for open 4f shells, so it melted La in place of Pr, and only the DFT relaxation tells the two apart. There Pr is trivalent, with its 4f electrons held in the core, so their levels are left out of the gap.\nr²SCAN's root mean square force on the melted atoms was 0.25 eV/Å before it relaxed them. The largest force left in a cell has a median of 0.11 eV/Å, and is at most 1.56.", "notes_on_the_results": {"known_limit": "Where our DFT code holds a lanthanide's 4f shell in the core, it uses pslibrary's PAW files with an added f projector. That projector was set by agreement with VASP, so a repeat in VASP isn't wholly independent. "}, "run_times": ["melt and quench of 2 cells with the learned potential PET-MAD, 64 runs (163 atoms): 4,009 to 5,451 s each on 4 vCPUs (AMD EPYC).", "r²SCAN relaxation in our DFT code, 128 runs (163 atoms): 138 to 1,197 s each on 16 vCPUs (AMD EPYC, Intel Xeon).", "HSE06 single point in our DFT code, 4 runs (163 atoms): 580 to 788 s each on 16 vCPUs (AMD EPYC)."]}